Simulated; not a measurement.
{"formula": "Rb5HCl4", "space_group": "Immm", "property": "spin–orbit splittings at the band edges", "method": {"name": "r²SCAN with spin–orbit coupling", "program": "dft", "known_error": "In our tests on 11 semiconductors with no atom heavier than tellurium, r²SCAN's split-off energies were typically 5% under the measured ones (in Carrier and Wei, arXiv:cond-mat/0403409), while its gaps are usually too narrow, and its spin splittings have had only one test against measurement (Sakano et al., arXiv:1205.3005)."}, "notes": ["The bands, and so the gap, were made self-consistent with spin–orbit coupling, with no atom moved.", "The crystal has an inversion, which with time reversal keeps every level twofold, so no band's spins are split.", "Coordinates of k are in the reciprocal axes of the conventional cell.", "The remaining notes are on the crystal's structure and ground state.", "The gap in r²SCAN+rVV10 is typically 20 to 30% too narrow, by our tests."], "structure": {"cell": {"a": 4.548, "b": 6.491, "c": 22.847}, "sites": [["Rb", "2a", 0, 0, 0], ["Rb", "4i", 0, 0, 0.2022], ["Rb", "4i", 0, 0, 0.4088], ["H", "2d", 0.5, 0, 0.5], ["Cl", "4j", 0.5, 0, 0.0999], ["Cl", "4j", 0.5, 0, 0.3048]], "relaxed_in": "r²SCAN+rVV10", "starting_structure": "a calculated one from the Alexandria database"}, "values": {"r²SCAN_gap_without_the_coupling_eV": 3.87, "r²SCAN_gap_with_the_coupling_eV": 3.87, "valence_top_at": "zone-boundary point k = (0.5, 0.5, 0.5)", "conduction_bottom_at": "zone-boundary point k = (0, 0, 1)", "valence_spin_splitting_meV": 0, "valence_spin_splitting_coefficient_α_eV_Å": 0, "conduction_spin_splitting_meV": 0, "conduction_spin_splitting_coefficient_α_eV_Å": 0}, "ground_state": {"method": "r²SCAN+rVV10", "program": "dft", "energy_above_hull_meV_per_atom": 13, "magnetic_order": "none"}, "notes_on_the_results": {"notes": ["Without the coupling, neither edge is a threefold level that lies clear of the other bands, so no split-off energy is given."]}, "run_times": {"this_property": ["r²SCAN single point, 2 runs (10 atoms): 6 s (25 k-points) and 18 s (120 k-points) on 4 vCPUs (Intel Xeon).", "r²SCAN single point with band energies, 2 runs (10 atoms, 25 k-points): 14 s (bands at 18 k-points) and 26 s (bands at 52 k-points) on 4 vCPUs (Intel Xeon).", "r²SCAN+SOC single point with band energies (10 atoms, 25 k-points, with a search for the band edges over many further k-points): 6 s on 16 vCPUs (AMD EPYC).", "Together these used 5.9 vCPU-minutes."]}}